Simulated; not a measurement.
{"formula": "C9H8N3O5SV", "space_group": "P2_1/m", "property": "orbital make-up of the electronic states", "method": {"name": "r²SCAN+rVV10, with Löwdin's projections of the states", "program": "our DFT code", "known_error": "In our tests on 61 crystals, our DFT code and VASP agreed within 0.05 eV on a centre and 1 point on a share nine times in ten, but another choice of orbitals often changes a share by 10 to 60% of itself, and typically moves a centre by 0.1 eV, or by 0.3 for an early metal's d and 0.7 for a metal's p."}, "notes": ["Our DFT code projects the states on free atoms' orbitals, made orthogonal by Löwdin's method, and our own script averages over energy, so counts and shares are approximate.", "A shell's centre is the mean energy of the middle 80% of its filled states, over all its element's atoms, and its marks are the means around their 10% and 90% points. Its count includes its share of the bonds, so a formally empty shell has one too.", "Energies are from the valence-band top, and states are counted down to −12 eV. A shell may have gaps between its marks, so its centre is a mean and needn't be a level. Weight in a distant band can pull a mark far out, and the centre too.", "The shares of the highest filled and the lowest empty state are means over any states that are degenerate with them. Those within 0.3 eV can differ, since a flatter band nearby can outweigh that state.", "The rest of the states lies in shells that aren't named, such as most elements' outer s, or in no orbital, as between the atoms. Most metals' empty p shells aren't projected on, so their neighbours' counts and shares take in part of that weight."], "caution": "Some of these results are doubtful; see the notes after them.", "structure": {"cell": {"a": 6.76, "b": 6.575, "c": 12.482, "beta": 93.68}, "sites": [["V", "2e", 0.2438, 0.25, 0.2389], ["C", "2e", 0.2833, 0.25, 0.9067], ["C", "2e", 0.3199, 0.25, 0.0175], ["C", "2e", 0.4583, 0.25, 0.4702], ["C", "2e", 0.4459, 0.25, 0.8425], ["C", "2e", 0.5208, 0.25, 0.0619], ["C", "2e", 0.6399, 0.25, 0.5248], ["C", "2e", 0.6525, 0.25, 0.3318], ["C", "2e", 0.6454, 0.25, 0.888], ["C", "2e", 0.6834, 0.25, -0.0036], ["O", "2e", 0.0822, 0.25, 0.6483], ["O", "2e", 0.1807, 0.25, 0.0859], ["O", "2e", 0.4269, 0.25, 0.7367], ["O", "4f", 0.1347, 0.0471, 0.2799], ["N", "2e", 0.466, 0.25, 0.3614], ["N", "2e", 0.528, 0.25, 0.1696], ["N", "2e", 0.6944, 0.25, 0.2271], ["H", "2e", 0.1328, 0.25, 0.8712], ["H", "2e", 0.2816, 0.25, 0.7063], ["H", "2e", 0.3164, 0.25, 0.5058], ["H", "2e", 0.6705, 0.25, 0.6106], ["H", "2e", 0.7626, 0.25, 0.833], ["H", "2e", 0.8332, 0.25, 0.0331], ["H", "4f", 0.0072, 0.1309, 0.6722], ["S", "2e", 0.8264, 0.25, 0.4379]], "relaxed_in": "r²SCAN+rVV10", "starting_structure": "a measured one from the Crystallography Open Database"}, "values": {"filled_shells": {"V 3d": {"electrons_per_atom": 3.0, "centre_eV": -3.91, "lower_mark_eV": -6.3, "upper_mark_eV": -2.8}, "C 2p": {"electrons_per_atom": 2.6, "centre_eV": -5.49, "lower_mark_eV": -9.9, "upper_mark_eV": -1.2}, "O 2p": {"electrons_per_atom": 4.7, "centre_eV": -3.99, "lower_mark_eV": -8.0, "upper_mark_eV": -1.8}, "N 2p": {"electrons_per_atom": 3.3, "centre_eV": -5.36, "lower_mark_eV": -9.9, "upper_mark_eV": -1.5}, "H 1s": {"electrons_per_atom": 0.5, "centre_eV": -6.86, "lower_mark_eV": -10.0, "upper_mark_eV": -4.3}, "S 3p": {"electrons_per_atom": 3.7, "centre_eV": -4.25, "lower_mark_eV": -8.4, "upper_mark_eV": -2.1}}, "shares_within_0.3_eV_of_the_valence_band_top_percent": {"C 2p": 59, "N 2p": 18, "O 2p": 15, "S 3p": 6, "the rest": 1}, "shares_within_0.3_eV_of_the_conduction_band_bottom_percent": {"N 2p": 39, "C 2p": 37, "O 2p": 11, "S 3p": 8, "V 3d": 2, "the rest": 3}, "shares_of_the_highest_filled_state_percent": {"C 2p": 64, "N 2p": 17, "O 2p": 11, "S 3p": 7, "the rest": 1}, "shares_of_the_lowest_empty_state_percent": {"N 2p": 40, "C 2p": 37, "O 2p": 11, "S 3p": 7, "V 3d": 2, "the rest": 2}}, "ground_state": {"method": "r²SCAN+rVV10", "program": "our DFT code", "energy_above_hull_meV_per_atom": 257, "magnetic_order": "none"}, "notes_on_the_results": {"notes": ["What a shell has below the lowest energy that is counted, as in the 2s bands of N, O and F, is left out, so its count can be short. That limit may run through a band here, so the marks and centres of H 1s may depend on it.", "The remaining notes are on the crystal's structure and ground state.", "Its volume ends 6% smaller than in the measured structure from which it began. The calculation leaves out thermal and zero-point expansion.", "In our tests on crystals of molecules, so narrow a gap in r²SCAN+rVV10 was typically 25 to 40% narrower than HSE06's."]}, "run_times": {"this_property": ["Our DFT code, r²SCAN+rVV10 single point with density of states (54 atoms, 75 k-points, 405-point k-mesh for the density of states): 3.1 min on 16 vCPUs (Intel Xeon)."]}}